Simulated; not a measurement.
{"property": "capture of carriers at a defect's level", "host": "wurtzite AlN", "formula": "AlN", "space_group": "P6_3mc", "defect": "Ge on a site of Al next to Ge on a site of Al", "symbol": "Ge_Al–Ge_Al", "level": "(-1/-2)", "method": "Every value is calculated by DFT, and not measured, in our plane-wave PAW DFT code. Each is under its method's name: the screened hybrid HSE06; DD-r²SCAN, which is r²SCAN with a share of 1/ε∞ = 0.236 of unscreened exact exchange; the middle-range hybrid HISS; or plain r²SCAN, whose gap is too narrow. The cell has 160 sites, on r²SCAN's lattice, with one mean-value k-point and smooth cutoffs centred on 480 eV (HSE06 and HISS) and 510 eV (DD-r²SCAN and r²SCAN). Each charge's start came from a search of many sites, shapes and spins in r²SCAN and HSE06, on an earlier build. HSE06 relaxed those starts. To find two states that a downhill path joins, one charge's structure is then given the other charge and relaxed. Each method relaxed both states at those spins, and followed each along the line through the minima, with closed shells kept unpolarised. Lower electronic states were searched for at both minima's structures, and not at the other points. The points take a looser SCF tolerance than the default, which moved a test's energy by under 0.2 meV. Where the carrier leaves its orbital on the defect, the difference of the two curves is extended as a straight line. Levels have Kumagai and Oba's correction (Phys. Rev. B 89, 195205), and count from that method's own band edges. The ions beyond the cell are added, as a second vibration that a point charge displaces, to the relaxation energies, Huang–Rhys factors, light, barriers and cross-sections. Cross-sections follow Alkauskas, Yan and Van de Walle (Phys. Rev. B 90, 075202), on each method's anharmonic curves. All take HSE06's electron–phonon coupling with the bands within 26 meV of the edge, uncorrected for the cell's charge, and a point charge's Sommerfeld factor at HSE06's harmonic mean mass. That analysis is by our own code. There is no spin–orbit coupling, dispersion term, vibrational entropy or narrowing of the gap by vibrations.", "lab_check": {"result": "This kind missed most of the marks that were set before it was compared with measurements. Only its levels passed. The figures are HSE06's, mostly for Si, Ge and GaN, and no gate oxide or silicon nitride was checked.", "levels": "Passed in HSE06 and DD-r²SCAN, and missed in the other two. 55 of 57 were found, and missed by 0.13 eV on average (10% of the gap), and by up to 0.67. DD-r²SCAN's missed by 0.13, HISS's by 0.18 and r²SCAN's by 0.28. Differences within a host missed by 0.14 eV, which is 90% of their mean size, though those over 0.2 eV had the right sign in 93% of pairs. The only three in oxides (Ga₂O₃ and ZnO) were all about 0.4 eV too shallow (34 to 71% of their depth). HSE06's gaps of GaN and AlN are 8% too narrow, and the other hybrids' 5 to 16% too wide. Oxides' gaps may be further off.", "relaxation_energies": "Missed. 20 were too large by 0.17 eV on average (53% of the measured mean), as an offset and not a factor, and the other hybrids' were larger still. In GaN about 0.07 eV of that comes from how the measured ones are defined. Changes within a host were good to 28%, and those over 0.1 eV had the right sign in 96% of pairs. Ten phonon energies were 37% too low, largely as they leave out the ions beyond the cell.", "light": "Missed. All 16 energies were too low, by 0.45 eV on average (17%; DD-r²SCAN's missed by 12% and HISS's by 11%) and by up to 1.3 in ZnO, though changes over 0.2 eV within a host all had the right sign. Ten widths in GaN were within 11% on average, but their order was unreliable.", "cross_sections": "Missed badly. 30 of 44 got a value. The 16 that release under three times their relaxation energy were off by a median factor of 10, and by up to 10⁵. The other 14 were off by a median factor of about 6,000, and by up to 10¹⁰ or more, nearly all too low, as were all 7 at attractive centres.", "barriers": "Missed. The cross-sections' own had a value for only 11, which missed by 0.02 eV on average, or as much as their size. Of the 16 classical barriers on the curves, 8 were under 0.1 eV, and the rest were 0.12 to 2.3 eV. So a high barrier or a small cross-section here doesn't show that the real capture is slow."}, "known_error": "A random sample, of 69 levels of 25 defects, was repeated in HSE06 in a cell about twice as large, at one k-point. In gaps over 2 eV the levels moved by 0.3% of the gap on average, the relaxation energies by 1.5% of their mean and the barriers by 5% of theirs. In narrower gaps those were 1.3%, 7% and 27%, the last mostly in a few cases. Cross-sections typically moved under twofold, but at worst by over 10⁵ (in Ge). By the later, fuller set of those repeats, about one in nine distances between the minima, and one in seven Huang–Rhys factors, moved by 10% or more. Searching 26 crossings in all coordinates changed their barriers by about 20% of their mean, and lowered 5 by over 0.1 eV. In a small cell, VASP's HSE06 repeated 172 sums of the two relaxation energies to 0.3% of their mean in the wider gaps, and to 0.5% in the narrower. In one more it ended in another electronic state, and was 55% higher. A barrier that rests on an extended curve is rough. Searching 61 defects again, with three times the random moves, found a lower state at 7 of their 183 stable charges (4%).", "definitions": "Q is the mass-weighted distance along the straight line from the higher charge's minimum (x = 0) to the lower's (x = 1). A charge's relaxation energy is its energy at the other's structure above its own minimum. Its phonon energy is from the cell's curvature along Q about that minimum, and its Huang–Rhys factor counts the phonons in its relaxation. A barrier on the curves is the least classical energy at which the two states meet, with the carrier at its band's edge. Tunnelling or a crossing off the line can make a real activation energy far lower, and a repulsive centre's field adds to it. Marcus's is (released − λ)²/4λ, for the mean relaxation energy λ, where the two are within twofold. A capture is inverted if it releases more than the final charge's relaxation energy. Light's energies are vertical ones, between the level and that band's edge. They're given where they lie in the gap and both charges keep the carrier on the defect, and don't show that it glows. A width is at half height, for a Gaussian. It takes one vibration along the line for all those in the cell, and so is narrower than they would give wherever soft and stiff ones both take part. A cross-section is for direct capture by many phonons alone, into one final structure, and is the coefficient over √(3kT/m), with the density-of-states mass. It leaves out capture through excited or hydrogen-like states, other vibrations, Auger capture and light, so a real one can be far larger. The carrier is taken to be in its band, though many oxides trap holes by themselves. A host's atom between the sites, with an empty site beside it, has sometimes just swung aside by about 1 Å, with its bonds whole. A small v is a vacancy.", "notes_with_values_in_HSE06_unless_they_name_another_method": ["Some of these results are doubtful; see the notes after them."], "band_gap_eV": {"HSE06": 5.59, "DD-r²SCAN": 6.65, "HISS": 6.62, "r²SCAN": 4.91}, "level_above_valence_band_eV": {"HSE06": 5.31, "DD-r²SCAN": 5.91, "HISS": 5.86, "r²SCAN": 4.72}, "distance_between_the_minima_u½Å": {"HSE06": 1.84, "DD-r²SCAN": 3.54, "HISS": 3.88, "r²SCAN": 1.69}, "longest_move_of_an_atom_Å": {"HSE06": 0.27, "DD-r²SCAN": 0.66, "HISS": 0.71, "r²SCAN": 0.21}, "part_of_each_relaxation_energy_from_ions_beyond_the_cell_eV": 0.2, "states": [{"charge": -1, "net_spin_μB": 1, "structure_in_HSE06": "One Ge lies on a 4-fold site of Al, with 3 N at 2.01 to 2.04 Å. One Ge lies on a 4-fold site of Al, with 4 N at 1.88 to 2.01 Å. Those two atoms are 2.81 Å apart. Of the host's other atoms, these have drawn together: Al–N from 3.08 to 1.92 Å.", "relaxation_energy_eV": {"HSE06": 0.95, "DD-r²SCAN": 1.43, "HISS": 1.55, "r²SCAN": 0.89}, "phonon_energy_meV": {"HSE06": 46, "DD-r²SCAN": 40, "HISS": 40, "r²SCAN": 47}, "Huang_Rhys_factor": {"HSE06": 18.0, "DD-r²SCAN": 32.0, "HISS": 36.0, "r²SCAN": 16.0}}, {"charge": -2, "net_spin_μB": 0, "structure_in_HSE06": "One N lies between the sites, with 3 Al at 1.77 to 1.89 Å and 1 Ge at 1.95 Å. One Ge lies on a 4-fold site of Al, with 3 N at 2.03 to 2.07 Å. One Ge lies on a 4-fold site of Al, with 4 N at 1.95 to 2.29 Å. A 4-fold site of N is empty, 1.06 Å from the N, 1.75 Å from the Ge and 1.64 Å from the Ge.", "relaxation_energy_eV": {"HSE06": 0.89, "DD-r²SCAN": 0.99, "HISS": 1.11, "r²SCAN": 0.85}, "phonon_energy_meV": {"HSE06": 43, "DD-r²SCAN": 31, "HISS": 32, "r²SCAN": 45}, "Huang_Rhys_factor": {"HSE06": 18.0, "DD-r²SCAN": 27.0, "HISS": 30.0, "r²SCAN": 16.0}}], "electron_capture": {"reaction": "Ge_Al–Ge_Al(-1) + e⁻ → Ge_Al–Ge_Al(-2)", "centre": "repulsive", "energy_released_eV": {"HSE06": 0.29, "DD-r²SCAN": 0.74, "HISS": 0.76, "r²SCAN": 0.19}, "barrier_on_the_curves_eV": {"DD-r²SCAN": 0.04, "HISS": 0.08}, "Marcus's_barrier_eV": {"HSE06": 0.11, "DD-r²SCAN": 0.05, "HISS": 0.06, "r²SCAN": 0.13}, "absorbed_light_that_frees_the_carrier_eV": {"HSE06": 1.24, "DD-r²SCAN": 2.16, "HISS": 2.32, "r²SCAN": 1.08}, "doubts_on_the_cross_section": "With the coupling at Ge_Al–Ge_Al(-1) instead, HSE06 gives 1.2e-17 cm².", "direct_multiphonon_cross_section_at_300_K_cm²": {"HSE06": 1.3e-21, "r²SCAN": 4.2e-22}, "in_HSE06": {"coupling_eV_per_u½Å": 0.0016, "coupling_taken_at": "Ge_Al–Ge_Al(-2)", "Sommerfeld_factor_at_300_K": 0.0077, "coefficient_at_300_K_cm³_per_s": 2.9e-14, "cross_section_cm²": {"150 K": 1.1e-22, "450 K": 5.2e-21}, "its_activation_energy_near_300_K_eV": 0.09}}, "hole_capture": {"reaction": "Ge_Al–Ge_Al(-2) + h⁺ → Ge_Al–Ge_Al(-1)", "centre": "attractive", "energy_released_eV": {"HSE06": 5.31, "DD-r²SCAN": 5.91, "HISS": 5.86, "r²SCAN": 4.72}, "barrier_rests_on_an_extended_curve_in": "HSE06, DD-r²SCAN, HISS and r²SCAN", "barrier_on_the_curves_eV": {"HSE06": "over 2.5", "DD-r²SCAN": "over 2.5", "HISS": "over 2.5", "r²SCAN": "over 2.5"}, "Marcus's_barrier_eV": {"HSE06": "over 2.5", "DD-r²SCAN": "over 2.5", "HISS": "over 2.5", "r²SCAN": "over 2.5"}, "emitted_light_eV": {"HSE06": 4.36, "DD-r²SCAN": 4.48, "HISS": 4.3, "r²SCAN": 3.83}, "its_width_at_0_K_eV": {"HSE06": 0.53, "DD-r²SCAN": 0.55, "HISS": 0.56, "r²SCAN": 0.53}, "doubts_on_the_cross_section": "In HSE06 the capture releases over three times its relaxation energy, where one vibration gives far too little, and other routes usually take over. An attractive centre often captures much faster through its hydrogen-like states.", "direct_multiphonon_cross_section_at_300_K_cm²": {"HSE06": "under 1e-24", "r²SCAN": "under 1e-24"}, "in_HSE06": {"coupling_eV_per_u½Å": 0.0008, "coupling_taken_at": "Ge_Al–Ge_Al(-1)", "Sommerfeld_factor_at_300_K": 32.0}}, "agreement_between_methods": {"the_level_lies": {"in the gap's upper half": "HSE06, DD-r²SCAN, HISS and r²SCAN"}, "the_lower_barrier_on_the_curves_is": {"the electron's": "HSE06, DD-r²SCAN, HISS and r²SCAN"}, "the_electron's_capture_is": {"not inverted": "HSE06, DD-r²SCAN, HISS and r²SCAN"}, "the_hole's_capture_is": {"inverted": "HSE06, DD-r²SCAN, HISS and r²SCAN"}, "range_of_λ_among_the_hybrids_as_percent_of_its_mean": 36}, "atoms_in_HSE06": {"orbital_that_takes_the_carrier": "By Löwdin's projections at x = 0.5 and one k-point, which can make like atoms differ, it has 31% on Ge2 (mostly s), 12% on N4 (mostly p), 11% on Ge1 (mostly p), 9% on N3 (mostly p) and 9% on N1 (mostly p), and 3% on the half of the atoms that is furthest from the defect.", "bonds_and_near_distances_that_change_most_Å_from_-1_to_-2": ["N4–Ge2 2.009 → 2.293", "N3–Ge2 2.007 → 2.190", "N2–Ge2 2.000 → 2.094", "Al2–N4 1.871 → 1.797", "N1–Ge2 1.884 → 1.954", "N4–Al1 1.874 → 1.809"], "columns": "atom | place at x = 0, in Å from the defect's middle | move to x = 1, in Å | moments at x = 0 and 1, in μB | Bader charges likewise", "nearest_atoms": ["Ge1 | 0.00 -0.81 -1.15 | 0.01 -0.02 0.02 | 0.10 0.00 | 1.03 1.02", "Ge2 | 0.00 0.81 1.15 | -0.03 -0.09 -0.05 | 0.25 0.00 | 1.63 1.13", "N1 | 0.00 -1.02 1.60 | 0.02 -0.14 0.03 | 0.10 0.00 | -2.23 -2.30", "N2 | 0.00 1.04 3.14 | 0.00 -0.05 0.04 | 0.00 0.00 | -2.26 -2.28", "N3 | 1.62 1.87 0.62 | 0.11 0.05 -0.02 | 0.10 0.00 | -2.25 -2.31", "N4 | -1.62 1.88 0.63 | -0.22 0.15 -0.05 | 0.10 0.00 | -2.25 -2.34", "N5 | 0.00 1.01 -2.00 | -0.01 0.00 0.03 | 0.01 0.00 | -2.28 -2.27", "N6 | -1.60 -1.76 -1.96 | -0.01 -0.01 0.00 | 0.04 0.00 | -2.28 -2.29", "N7 | 1.61 -1.77 -1.96 | 0.04 -0.02 -0.02 | 0.04 0.00 | -2.28 -2.30", "Al1 | -3.13 0.93 1.23 | -0.03 0.03 -0.01 | 0.01 0.00 | 2.48 2.48", "Al2 | -1.57 3.65 1.22 | -0.04 0.04 -0.01 | 0.01 0.00 | 2.48 2.48"]}, "curves_in_HSE06": {"columns": "x | Q in u½Å | the cell's energy in eV above its own minimum, of Ge_Al–Ge_Al(-1) | of Ge_Al–Ge_Al(-2). Brackets mark a point that the curve leaves out, as one charge's electrons are changing their state there or before it, and a dash one that wasn't obtained.", "points": ["-1.49 | -2.75 | 2.675 | –", "-1.17 | -2.16 | 1.461 | (2.910)", "-0.81 | -1.50 | 0.632 | (2.011)", "-0.42 | -0.77 | 0.154 | 1.291", "0.00 | 0.00 | 0.000 | 0.688", "0.25 | 0.46 | 0.051 | 0.399", "0.50 | 0.92 | 0.199 | 0.181", "0.75 | 1.38 | 0.436 | 0.046", "1.00 | 1.84 | 0.752 | 0.000", "1.44 | 2.65 | 1.473 | 0.139", "1.91 | 3.52 | 2.456 | 0.588", "2.43 | 4.47 | 3.713 | 1.379", "3.00 | 5.52 | (5.319) | 2.575"]}, "host_crystal": {"primitive_cell_Å": ["3.1071 0.0000 0.0000", "-1.5536 2.6908 0.0000", "0.0000 0.0000 4.9789"], "supercell_matrix": [[-4, 0, 0], [1, -2, 2], [2, 5, 0]], "nearest_image_Å": 12.4, "means_over_directions_in_r²SCAN": {"optical_permittivity": 4.24, "static_permittivity": 8.23, "mean_longitudinal_optical_phonon_meV": 113}, "masses_of_one_band_and_valley_in_HSE06": {"electron": {"density_of_states": 0.3, "harmonic_mean": 0.3}, "hole": {"density_of_states": 1.6, "harmonic_mean": 0.64}}}, "notes_on_the_results": {"notes_with_values_in_HSE06_unless_they_name_another_method": ["Ge_Al–Ge_Al(-1) is never the lowest charge (a negative U), by at least 0.32 eV: 0 and -2 are equal at 5.06 eV from the valence band's edge.", "This Ge_Al–Ge_Al(-2) lies 0.57 eV above the lowest that was found at that charge, and so is metastable. The level between the two charges' lowest states is at 4.74 eV from the valence band's edge.", "In DD-r²SCAN and HISS an atom ended over 0.25 Å from its start, so the values are for another structure than HSE06's.", "In DD-r²SCAN and HISS an atom moves by over 0.6 Å, so one straight vibration describes the change only roughly."]}, "run_times": ["HSE06 relaxation and search for lower electronic states in our DFT code, 4 runs (160 atoms): 16 to 24 s each on one H100.", "HSE06 in our DFT code: both charges' relaxations, the points of both curves, and the searches for lower electronic states (160 atoms): 138 s on one H100.", "HSE06 relaxation of the perfect supercell, and band edges in the primitive cell, in our DFT code (160 atoms): 16 s on one H200.", "HSE06 electron–phonon couplings with the band edges in our DFT code (160 atoms): 77 s on one H100.", "DD-r²SCAN in our DFT code: both charges' relaxations, the points of both curves, and the searches for lower electronic states (160 atoms): 222 s on one H100.", "DD-r²SCAN relaxation of the perfect supercell, and band edges in the primitive cell, in our DFT code (160 atoms): 17 s on one H200.", "HISS in our DFT code: both charges' relaxations, the points of both curves, and the searches for lower electronic states (160 atoms): 220 s on one H100.", "HISS relaxation of the perfect supercell, and band edges in the primitive cell, in our DFT code (160 atoms): 34 s on one H200.", "r²SCAN in our DFT code: both charges' relaxations, the points of both curves, and the searches for lower electronic states (160 atoms): 541 s on 32 vCPUs (AMD EPYC 9755).", "r²SCAN relaxation of the perfect supercell, and band edges in the primitive cell, in our DFT code (160 atoms): 12 s on one H200."]}